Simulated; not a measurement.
{"formula": "TiNb5C5", "space_group": "C2/m", "property": "electric field gradients and quadrupole couplings", "method": {"name": "r²SCAN", "program": "dft", "known_error": "In our tests on 74 crystals, 83 quadrupole couplings of various elements lay typically 10% from the measured ones, and within 25% four times in five, though small ones can be far off."}, "notes": ["The gradients are for atoms at rest. Vzz is the tensor's principal value of largest size. A coupling is the size of eQVzz/h, for the isotope's tabulated quadrupole moment Q (Stone, IAEA, INDC(NDS)-0833, 2021). A site's number counts its element's sites in the structure's order."], "caution": "Some of these results are doubtful; see the notes after them.", "structure": {"cell": {"a": 9.891, "b": 4.473, "c": 6.256, "beta": 108.84}, "sites": [["Ti", "2a", 0, 0, 0], ["Nb", "2c", 0, 0, 0.5], ["Nb", "4i", 0.3269, 0, 0.6708], ["Nb", "4i", 0.3297, 0, 0.1607], ["C", "2b", 0, 0.5, 0], ["C", "4i", 0.164, 0, 0.331], ["C", "4i", 0.1671, 0, 0.8362]], "relaxed_in": "r²SCAN", "starting_structure": "a calculated one from the Alexandria database"}, "values": {"sites": {"Ti": {"Vzz_1e21_V_per_m2": -1.74, "asymmetry": 0.94, "isotope": "49Ti", "quadrupole_coupling_size_MHz": 10.4, "highest_NQR_line_MHz": 2.02}, "Nb1": {"Vzz_1e21_V_per_m2": 11.2, "asymmetry": 0.43, "Vzz_axis": "along b", "isotope": "93Nb", "quadrupole_coupling_size_MHz": 87.0, "highest_NQR_line_MHz": 14.3}, "Nb2": {"Vzz_1e21_V_per_m2": 3.4, "asymmetry": 0.79, "Vzz_axis": "towards a neighbouring C", "isotope": "93Nb", "quadrupole_coupling_size_MHz": 26.3, "highest_NQR_line_MHz": 4.16}, "Nb3": {"Vzz_1e21_V_per_m2": 4.43, "asymmetry": 0.39, "Vzz_axis": "towards a neighbouring C", "isotope": "93Nb", "quadrupole_coupling_size_MHz": 34.3, "highest_NQR_line_MHz": 5.64}, "C1": {"Vzz_1e21_V_per_m2": 0.84, "asymmetry": 0.44}, "C2": {"Vzz_1e21_V_per_m2": -0.44, "asymmetry": 0.36}, "C3": {"Vzz_1e21_V_per_m2": -0.32, "asymmetry": 0.19}}}, "ground_state": {"method": "r²SCAN", "program": "dft", "energy_above_hull_meV_per_atom": 29, "magnetic_order": "none"}, "notes_on_the_results": {"notes": ["By Löwdin's projections, Nb1's d orbitals hold 4.07 electrons, and dxy + dx²−y² − (dxz + dyz)/2 − dz² is −0.30, with z along the axis of Vzz; Nb2's d orbitals hold 3.98 electrons, and dxy + dx²−y² − (dxz + dyz)/2 − dz² is −0.17, with z along the axis of Vzz; Nb3's d orbitals hold 4.00 electrons, and dxy + dx²−y² − (dxz + dyz)/2 − dz² is −0.13, with z along the axis of Vzz. These counts move charge from anions to cations, so they compare only between sites with like neighbours, and to about 0.03 electron. A positive imbalance makes Vzz more positive, but uneven p orbitals, which aren't counted, often outweigh it.", "At Ti, C1, C2 and C3, a coarser mesh of k-points may change the gradient by up to a quarter, or by 0.04 × 10²¹ V/m² where it is small.", "Where the asymmetry is near 1, Vzz's sign and axis say little."]}, "run_times": {"this_property": ["r²SCAN single point with electric field gradients, 2 runs (11 atoms): 9 s (784 k-points) and 24 s (1,470 k-points) on 16 vCPUs (AMD EPYC).", "r²SCAN single point (11 atoms, 784 k-points): 15 s on 16 vCPUs (AMD EPYC).", "Together these used 13 vCPU-minutes."]}}